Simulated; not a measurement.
{"material": "amorphous Pr₀.₇Be₀.₃O₁.₃₅ on InGaAs₂", "family": "amorphous insulators on silicon, germanium and other cubic channels", "design": {"channel": "InGaAs2", "host": "Pr", "guest": "Be", "share": 0.3, "nitrogen": 0}, "what": "one periodic stack of amorphous Pr₀.₇Be₀.₃O₁.₃₅ and InGaAs₂(001), with two interfaces", "formula": "Be18Ga24In24Pr42As40O93", "method": "A stack is periodic, with two abrupt interfaces on InGaAs₂(001), and has no native oxide, interlayer, hydrogen or fixed charge. Both of the channel's faces end in Ga and In. The insulator has just enough extra anions to take the electrons of the faces' cut bonds. The channel is an unstrained, ordered cell of eight atoms, and not a random alloy. The insulator was melted and quenched between the faces by the learned potential PET-MAD, with every mass set to 25 u, under restraints that keep the channel whole, its back bonds free of anions, the anions apart and the film unpolarised. Then r²SCAN relaxed it for up to about eight steps at one k-point, with the channel's inner planes held, and lined up the two sides by the potentials at their atoms. The insulator's edges are medians over 6 cells of the glass alone, which PET-MAD quenched and r²SCAN relaxed. They are from PBE0 with 1/ε∞ of exact exchange, in one snapshot of PET-MAD's zero-point and 300 K vibrations. The channel's edges are HSE06's at r²SCAN's lattice, with the valence edge raised as spin–orbit coupling raises r²SCAN's. The code is our DFT code, but for the channel's lattice and spin–orbit shift and the glass's ε∞, which are VASP's.", "check_against_measurements": {"summary": "This method failed its check, against internal photoemission from one group on 12 channels and photoemission from seven groups on silicon. Between channels, a change in the insulator's conduction edge over the channel's valence edge was 0.68 eV off (root mean square), where 0.5 was allowed and predicting no change gives 0.70. A change of insulator was 0.69 eV off for electrons, against 0.64, and 0.87 for holes, against 0.92. Without silica, both were about twice as far off as predicting no change. Against internal photoemission, the conduction edges of insulators other than silica lay 0.5 eV too low on silicon, on average, and 0.5 eV too high on germanium. Barriers for holes were 0.7 eV too high on average, and Al₂O₃'s and HfO₂'s on silicon 0.9 to 2.3 eV too high. Nine of the alloy channels weren't compared, SiGe among them. The channel's gap, which the barrier for electrons subtracts, is unchecked, as are the density, the permittivity and the bonds.", "properties": {}}, "known_limit": "Where our DFT code holds a lanthanide's 4f shell in the core, it uses pslibrary's PAW files with an added f projector. That projector was set by agreement with VASP, so a repeat in VASP isn't wholly independent.", "caveats": ["The potential feels no long-range field, and it sets where the ions near the interface end up, and so the interface's dipole. Melting eight pairs again in r²SCAN moved their mean barriers by up to 0.7 eV, and the standard errors leave that out.", "A stack has a gap if r²SCAN gives it over 0.3 eV at its one k-point. The others are averaged in, and the mean is unsound if they are the majority.", "The learned potential treated Pr as La. DFT has Pr with its 4f shell in the core, so the edges leave out any 4f levels.", "By our own rule, a cell is partly crystallised if its cations' strongest Bragg peak is over half a perfect crystal's. Glassy ones have 0.15 to 0.4 of it, and some lie between.", "The hybrid's gaps of these glasses can miss those of real films by about 2 eV either way. Silica's is 9.9 eV against a measured 8.9 (Afanas'ev and Stesmans, 2000)."], "this_stack": {"electron_barrier_ev": 2.945, "hole_barrier_ev": 2.01, "r2scan_gap_at_one_k_point_ev": 1.464}, "mean_of_all_stacks": {"electron_barrier_ev": 2.903, "hole_barrier_ev": 2.051, "percent_with_a_gap": 90.0}, "partly_crystallised": false, "strongest_bragg_peak_of_the_cations": 0.179, "mean_atom_of_the_channel_faces": {"bonds_to_insulator_anions": 2.062, "bonds_to_insulator_cations": 0.062, "bonds_along_the_face": 0.0, "share_with_under_four_bonds": 0.062}, "largest_force_left_ev_angstrom": 0.626, "quench_ps": 14.1, "structure_from_learned_potential": {"lattice_angstrom": [[11.782, 0.0, 0.0], [0.0, 11.782, 0.0], [0.0, 0.0, 33.621]], "sites_fractional": [["Ga", 0.0138, 0.031, 0.4404], ["In", 0.3397, 0.2674, 0.4484], ["Ga", 0.0697, 0.4915, 0.438], ["In", 0.236, 0.752, 0.4343], ["Ga", 0.5364, 0.0055, 0.4369], ["In", 0.7296, 0.2527, 0.4379], ["Ga", 0.4968, 0.5019, 0.431], ["In", 0.7152, 0.7064, 0.4461], ["As", 0.1568, 0.3537, 0.3962], ["As", 0.4014, 0.1186, 0.3955], ["As", 0.1066, 0.8863, 0.3941], ["As", 0.3847, 0.6385, 0.393], ["As", 0.6132, 0.3776, 0.3893], ["As", 0.8893, 0.1445, 0.3971], ["As", 0.6332, 0.8637, 0.3959], ["As", 0.8967, 0.6167, 0.4022], ["Ga", 0.009, 0.2565, 0.3513], ["In", 0.2518, 0.0037, 0.3511], ["Ga", 0.9954, 0.7476, 0.3518], ["In", 0.2538, 0.5029, 0.3498], ["Ga", 0.5013, 0.2488, 0.3484], ["In", 0.7598, 0.006, 0.3523], ["Ga", 0.5065, 0.757, 0.3497], ["In", 0.7592, 0.5071, 0.3514], ["As", 0.1151, 0.125, 0.3066], ["As", 0.385, 0.375, 0.3066], ["As", 0.1151, 0.625, 0.3066], ["As", 0.385, 0.875, 0.3066], ["As", 0.6151, 0.125, 0.3066], ["As", 0.885, 0.375, 0.3066], ["As", 0.6151, 0.625, 0.3066], ["As", 0.885, 0.875, 0.3066], ["Ga", 0.0, 0.0, 0.2628], ["In", 0.25, 0.25, 0.2628], ["Ga", 0.0, 0.5, 0.2628], ["In", 0.25, 0.75, 0.2628], ["Ga", 0.5, 0.0, 0.2628], ["In", 0.75, 0.25, 0.2628], ["Ga", 0.5, 0.5, 0.2628], ["In", 0.75, 0.75, 0.2628], ["As", 0.1151, 0.375, 0.219], ["As", 0.385, 0.125, 0.219], ["As", 0.1151, 0.875, 0.219], ["As", 0.385, 0.625, 0.219], ["As", 0.6151, 0.375, 0.219], ["As", 0.885, 0.125, 0.219], ["As", 0.6151, 0.875, 0.219], ["As", 0.885, 0.625, 0.219], ["Ga", 0.0, 0.25, 0.1752], ["In", 0.25, 0.0, 0.1752], ["Ga", 0.0, 0.75, 0.1752], ["In", 0.25, 0.5, 0.1752], ["Ga", 0.5, 0.25, 0.1752], ["In", 0.75, 0.0, 0.1752], ["Ga", 0.5, 0.75, 0.1752], ["In", 0.75, 0.5, 0.1752], ["As", 0.1151, 0.125, 0.1314], ["As", 0.385, 0.375, 0.1314], ["As", 0.1151, 0.625, 0.1314], ["As", 0.385, 0.875, 0.1314], ["As", 0.6151, 0.125, 0.1314], ["As", 0.885, 0.375, 0.1314], ["As", 0.6151, 0.625, 0.1314], ["As", 0.885, 0.875, 0.1314], ["Ga", 0.0036, 0.9969, 0.0887], ["In", 0.2468, 0.2571, 0.0863], ["Ga", 0.9953, 0.5037, 0.087], ["In", 0.2448, 0.7577, 0.0871], ["Ga", 0.4954, 0.0033, 0.0887], ["In", 0.7535, 0.2504, 0.0881], ["Ga", 0.4963, 0.5024, 0.0884], ["In", 0.7498, 0.7522, 0.0872], ["As", 0.1061, 0.3826, 0.0412], ["As", 0.389, 0.1341, 0.0424], ["As", 0.114, 0.8844, 0.0389], ["As", 0.38, 0.6307, 0.0453], ["As", 0.626, 0.3873, 0.046], ["As", 0.8972, 0.1247, 0.0455], ["As", 0.6088, 0.8791, 0.0462], ["As", 0.8918, 0.6381, 0.0395], ["Ga", 0.0131, 0.2359, 0.9982], ["In", 0.231, 0.0346, 0.9979], ["Ga", 0.012, 0.7534, 0.9916], ["In", 0.2263, 0.5319, 0.0022], ["Ga", 0.5415, 0.2399, 0.005], ["In", 0.7497, 0.0085, 0.0081], ["Ga", 0.502, 0.749, 0.0019], ["In", 0.7284, 0.5416, 0.0011], ["O", 0.5782, 0.2436, 0.6731], ["O", 0.3342, 0.0188, 0.9451], ["O", 0.59, 0.637, 0.9804], ["O", 0.1688, 0.1573, 0.8029], ["Pr", 0.6145, 0.0553, 0.6634], ["Pr", 0.3018, 0.7271, 0.7923], ["Pr", 0.0235, 0.2433, 0.8969], ["O", 0.7091, 0.4175, 0.6525], ["O", 0.2972, 0.9481, 0.5896], ["Be", 0.2045, 0.078, 0.5991], ["O", 0.7365, 0.3436, 0.4904], ["O", 0.2561, 0.7911, 0.6464], ["O", 0.999, 0.5648, 0.637], ["Pr", 0.5235, 0.5076, 0.9294], ["O", 0.8564, 0.3726, 0.8792], ["O", 0.9627, 0.9152, 0.8134], ["Pr", 0.5649, 0.9935, 0.9335], ["O", 0.5289, 0.6756, 0.7869], ["Pr", 0.2911, 0.162, 0.6804], ["O", 0.7116, 0.2169, 0.8058], ["Pr", 0.6593, 0.8986, 0.577], ["O", 0.9531, 0.1934, 0.832], ["O", 0.737, 0.918, 0.9558], ["Pr", 0.5442, 0.1884, 0.8461], ["O", 0.3937, 0.7027, 0.8538], ["Pr", 0.809, 0.5702, 0.8815], ["O", 0.1327, 0.1245, 0.723], ["Pr", 0.6552, 0.6012, 0.7396], ["Pr", 0.1318, 0.4893, 0.7586], ["Pr", 0.1128, 0.4081, 0.6306], ["Pr", 0.8611, 0.3676, 0.8068], ["O", 0.7385, 0.0752, 0.5489], ["Be", 0.3838, 0.2465, 0.7676], ["O", 0.4771, 0.9477, 0.4851], ["O", 0.7735, 0.3962, 0.7437], ["Pr", 0.9215, 0.7264, 0.7853], ["Be", 0.3308, 0.8811, 0.9444], ["O", 0.4818, 0.5814, 0.5655], ["O", 0.0915, 0.0538, 0.89], ["O", 0.6523, 0.86, 0.6431], ["O", 0.0735, 0.4563, 0.83], ["O", 0.9762, 0.6625, 0.8583], ["O", 0.1353, 0.1072, 0.6383], ["O", 0.9346, 0.8548, 0.5489], ["O", 0.0339, 0.6178, 0.5408], ["Be", 0.7315, 0.7173, 0.526], ["O", 0.334, 0.1853, 0.5044], ["O", 0.2803, 0.6765, 0.7235], ["O", 0.7079, 0.9955, 0.7233], ["Pr", 0.5086, 0.5053, 0.8258], ["O", 0.1358, 0.6659, 0.9735], ["Pr", 0.1239, 0.9637, 0.7713], ["O", 0.7238, 0.7099, 0.5717], ["Pr", 0.7759, 0.2866, 0.6026], ["O", 0.7634, 0.6402, 0.678], ["O", 0.9245, 0.9466, 0.4743], ["O", 0.6131, 0.6223, 0.8767], ["Pr", 0.0352, 0.8534, 0.8783], ["O", 0.5204, 0.0389, 0.5907], ["Pr", 0.3991, 0.8067, 0.6915], ["Pr", 0.2142, 0.5834, 0.5289], ["O", 0.2741, 0.2949, 0.7481], ["O", 0.1023, 0.0977, 0.4791], ["Pr", 0.8922, 0.4456, 0.5185], ["Pr", 0.9751, 0.1211, 0.6718], ["Be", 0.1962, 0.7057, 0.934], ["O", 0.2244, 0.8307, 0.9253], ["O", 0.1978, 0.8159, 0.4917], ["Be", 0.2795, 0.8184, 0.6024], ["O", 0.3518, 0.2052, 0.8748], ["Pr", 0.9203, 0.6949, 0.5924], ["Pr", 0.6242, 0.595, 0.6278], ["O", 0.6224, 0.1225, 0.4585], ["O", 0.7246, 0.4806, 0.9431], ["Pr", 0.2575, 0.3555, 0.8339], ["Pr", 0.9878, 0.7662, 0.4896], ["Be", 0.4078, 0.0167, 0.7391], ["O", 0.9616, 0.8101, 0.6444], ["Pr", 0.6283, 0.2575, 0.7445], ["O", 0.218, 0.6137, 0.9026], ["O", 0.3174, 0.5142, 0.7943], ["O", 0.5493, 0.4252, 0.7211], ["Be", 0.0659, 0.5867, 0.8366], ["Pr", 0.6013, 0.475, 0.523], ["Pr", 0.0999, 0.7059, 0.6833], ["Pr", 0.5705, 0.1444, 0.5255], ["O", 0.5153, 0.6475, 0.6876], ["O", 0.6823, 0.119, 0.8913], ["Be", 0.535, 0.8441, 0.5067], ["Pr", 0.7291, 0.2861, 0.9265], ["O", 0.1148, 0.6563, 0.8001], ["Pr", 0.1403, 0.2571, 0.5245], ["Be", 0.3248, 0.6181, 0.8762], ["Pr", 0.8124, 0.0367, 0.8378], ["Be", 0.8315, 0.8664, 0.9305], ["O", 0.2004, 0.8829, 0.8287], ["O", 0.6607, 0.8041, 0.5009], ["O", 0.3671, 0.4895, 0.8782], ["O", 0.7616, 0.4672, 0.5692], ["O", 0.8133, 0.6479, 0.4995], ["Pr", 0.3165, 0.2589, 0.9408], ["Pr", 0.3723, 0.4924, 0.6994], ["Be", 0.1605, 0.2207, 0.7556], ["O", 0.4252, 0.4127, 0.4697], ["Pr", 0.3994, 0.3451, 0.5961], ["O", 0.9421, 0.8065, 0.9468], ["Pr", 0.5726, 0.7974, 0.842], ["O", 0.0678, 0.4143, 0.487], ["Pr", 0.271, 0.9806, 0.5159], ["O", 0.5872, 0.3661, 0.8767], ["O", 0.1628, 0.4994, 0.6891], ["Be", 0.4281, 0.7027, 0.5624], ["O", 0.9713, 0.5905, 0.7351], ["O", 0.1469, 0.1794, 0.9748], ["O", 0.9194, 0.2563, 0.9555], ["O", 0.2982, 0.7171, 0.5724], ["O", 0.9496, 0.278, 0.5543], ["O", 0.3153, 0.4638, 0.9542], ["O", 0.506, 0.305, 0.9561], ["O", 0.0451, 0.297, 0.7679], ["O", 0.4423, 0.8278, 0.9595], ["Pr", 0.8115, 0.8343, 0.6866], ["Be", 0.7025, 0.9124, 0.7599], ["Pr", 0.2762, 0.0154, 0.8701], ["O", 0.4563, 0.3143, 0.7987], ["O", 0.6732, 0.9382, 0.8037], ["O", 0.0145, 0.8397, 0.7309], ["O", 0.4939, 0.4483, 0.6436], ["O", 0.2922, 0.3411, 0.6544], ["O", 0.4886, 0.811, 0.5475], ["Be", 0.5864, 0.378, 0.6699], ["O", 0.4294, 0.0114, 0.6917], ["O", 0.8273, 0.8784, 0.8846], ["O", 0.1393, 0.6183, 0.459], ["Be", 0.0489, 0.2096, 0.8031], ["O", 0.1858, 0.365, 0.902], ["O", 0.5967, 0.5831, 0.4621], ["Be", 0.3929, 0.0389, 0.5968], ["O", 0.2219, 0.4111, 0.5669], ["O", 0.5731, 0.3063, 0.5623], ["Pr", 0.9326, 0.0443, 0.5359], ["O", 0.9513, 0.3054, 0.6532], ["O", 0.7467, 0.7862, 0.7509], ["O", 0.4854, 0.9672, 0.8717], ["O", 0.7827, 0.5607, 0.8123], ["Be", 0.2516, 0.483, 0.9124], ["O", 0.8035, 0.1054, 0.6392], ["O", 0.34, 0.9117, 0.7535], ["O", 0.1388, 0.0804, 0.5581], ["O", 0.4372, 0.1332, 0.7565], ["O", 0.6415, 0.1354, 0.9824], ["Pr", 0.8755, 0.4703, 0.689], ["O", 0.3285, 0.1509, 0.6045]]}, "structure_after_r2scan": {"lattice_angstrom": [[11.782, 0.0, 0.0], [0.0, 11.782, 0.0], [0.0, 0.0, 33.621]], "sites_fractional": [["Ga", 0.0331, 0.0245, 0.4409], ["In", 0.3342, 0.2478, 0.4501], ["Ga", 0.0931, 0.4682, 0.4382], ["In", 0.2322, 0.7416, 0.4332], ["Ga", 0.5367, 0.9968, 0.4386], ["In", 0.7247, 0.2448, 0.4396], ["Ga", 0.4846, 0.4908, 0.4351], ["In", 0.7056, 0.6893, 0.4468], ["As", 0.1589, 0.3368, 0.3916], ["As", 0.404, 0.111, 0.3951], ["As", 0.1076, 0.8792, 0.3921], ["As", 0.3864, 0.6333, 0.3936], ["As", 0.6084, 0.3732, 0.3916], ["As", 0.8919, 0.1384, 0.4001], ["As", 0.6324, 0.8564, 0.3966], ["As", 0.8933, 0.6155, 0.4021], ["Ga", 0.0024, 0.2524, 0.3511], ["In", 0.2515, 0.0017, 0.3512], ["Ga", 0.9913, 0.7441, 0.3517], ["In", 0.252, 0.5007, 0.3501], ["Ga", 0.4999, 0.2474, 0.3492], ["In", 0.7589, 0.0029, 0.3541], ["Ga", 0.505, 0.7556, 0.3501], ["In", 0.755, 0.504, 0.3526], ["As", 0.1151, 0.125, 0.3066], ["As", 0.385, 0.375, 0.3066], ["As", 0.1151, 0.625, 0.3066], ["As", 0.385, 0.875, 0.3066], ["As", 0.6151, 0.125, 0.3066], ["As", 0.885, 0.375, 0.3066], ["As", 0.6151, 0.625, 0.3066], ["As", 0.885, 0.875, 0.3066], ["Ga", 0.0, 0.0, 0.2628], ["In", 0.25, 0.25, 0.2628], ["Ga", 0.0, 0.5, 0.2628], ["In", 0.25, 0.75, 0.2628], ["Ga", 0.5, 0.0, 0.2628], ["In", 0.75, 0.25, 0.2628], ["Ga", 0.5, 0.5, 0.2628], ["In", 0.75, 0.75, 0.2628], ["As", 0.1151, 0.375, 0.219], ["As", 0.385, 0.125, 0.219], ["As", 0.1151, 0.875, 0.219], ["As", 0.385, 0.625, 0.219], ["As", 0.6151, 0.375, 0.219], ["As", 0.885, 0.125, 0.219], ["As", 0.6151, 0.875, 0.219], ["As", 0.885, 0.625, 0.219], ["Ga", 0.0, 0.25, 0.1752], ["In", 0.25, 0.0, 0.1752], ["Ga", 0.0, 0.75, 0.1752], ["In", 0.25, 0.5, 0.1752], ["Ga", 0.5, 0.25, 0.1752], ["In", 0.75, 0.0, 0.1752], ["Ga", 0.5, 0.75, 0.1752], ["In", 0.75, 0.5, 0.1752], ["As", 0.1151, 0.125, 0.1314], ["As", 0.385, 0.375, 0.1314], ["As", 0.1151, 0.625, 0.1314], ["As", 0.385, 0.875, 0.1314], ["As", 0.6151, 0.125, 0.1314], ["As", 0.885, 0.375, 0.1314], ["As", 0.6151, 0.625, 0.1314], ["As", 0.885, 0.875, 0.1314], ["Ga", 0.0027, 0.9974, 0.0879], ["In", 0.2448, 0.2582, 0.0854], ["Ga", 0.9942, 0.5035, 0.0854], ["In", 0.246, 0.7554, 0.0868], ["Ga", 0.4958, 0.0019, 0.0885], ["In", 0.7527, 0.2511, 0.0874], ["Ga", 0.4979, 0.4999, 0.0876], ["In", 0.7511, 0.7503, 0.0864], ["As", 0.1007, 0.3784, 0.0394], ["As", 0.3884, 0.1317, 0.0431], ["As", 0.1126, 0.8804, 0.0395], ["As", 0.3782, 0.6248, 0.045], ["As", 0.6238, 0.3839, 0.0442], ["As", 0.8933, 0.123, 0.0445], ["As", 0.6047, 0.8728, 0.0464], ["As", 0.8877, 0.6348, 0.0373], ["Ga", 0.008, 0.2279, 0.9945], ["In", 0.2322, 0.0291, 0.9996], ["Ga", 0.0128, 0.7524, 0.9902], ["In", 0.2243, 0.5275, 0.0007], ["Ga", 0.5356, 0.2358, 0.0033], ["In", 0.7439, 0.0045, 0.0082], ["Ga", 0.5, 0.7406, 0.001], ["In", 0.7234, 0.5373, 0.9971], ["O", 0.5704, 0.2281, 0.6741], ["O", 0.3316, 0.0122, 0.9463], ["O", 0.5811, 0.6267, 0.978], ["O", 0.1523, 0.1626, 0.7983], ["Pr", 0.614, 0.0362, 0.663], ["Pr", 0.284, 0.716, 0.79], ["Pr", 0.0096, 0.2373, 0.8899], ["O", 0.7097, 0.392, 0.6422], ["O", 0.2952, 0.9342, 0.5877], ["Be", 0.2024, 0.0485, 0.5958], ["O", 0.7397, 0.3444, 0.4897], ["O", 0.2452, 0.7688, 0.6419], ["O", 0.9935, 0.542, 0.6366], ["Pr", 0.5116, 0.4957, 0.9254], ["O", 0.8383, 0.3494, 0.8748], ["O", 0.9525, 0.9074, 0.8104], ["Pr", 0.562, 0.9856, 0.9332], ["O", 0.5101, 0.6738, 0.7844], ["Pr", 0.2871, 0.1491, 0.6761], ["O", 0.6854, 0.2032, 0.802], ["Pr", 0.6613, 0.8811, 0.5748], ["O", 0.9345, 0.178, 0.8255], ["O", 0.7342, 0.9102, 0.9567], ["Pr", 0.5299, 0.1852, 0.8491], ["O", 0.3748, 0.6917, 0.851], ["Pr", 0.7832, 0.5426, 0.8744], ["O", 0.1237, 0.1161, 0.7191], ["Pr", 0.6513, 0.5852, 0.742], ["Pr", 0.1163, 0.4754, 0.7569], ["Pr", 0.1128, 0.3912, 0.6304], ["Pr", 0.8341, 0.3431, 0.8002], ["O", 0.7387, 0.0717, 0.5503], ["Be", 0.35, 0.2327, 0.7644], ["O", 0.4743, 0.9315, 0.4847], ["O", 0.7502, 0.3779, 0.7363], ["Pr", 0.9227, 0.7232, 0.7809], ["Be", 0.3285, 0.8748, 0.9451], ["O", 0.4699, 0.5563, 0.5661], ["O", 0.0805, 0.046, 0.8875], ["O", 0.6471, 0.8361, 0.6399], ["O", 0.0534, 0.4347, 0.8275], ["O", 0.946, 0.6444, 0.8523], ["O", 0.1355, 0.0814, 0.6347], ["O", 0.8762, 0.8227, 0.5451], ["O", 0.0313, 0.6054, 0.5378], ["Be", 0.7515, 0.7206, 0.5256], ["O", 0.3484, 0.1736, 0.5074], ["O", 0.2655, 0.6588, 0.7221], ["O", 0.6978, 0.9652, 0.7196], ["Pr", 0.4891, 0.4965, 0.8186], ["O", 0.1361, 0.6644, 0.9731], ["Pr", 0.1157, 0.9619, 0.7702], ["O", 0.7051, 0.6753, 0.5682], ["Pr", 0.7917, 0.2615, 0.5955], ["O", 0.7516, 0.6144, 0.6767], ["O", 0.9499, 0.9419, 0.4771], ["O", 0.5963, 0.616, 0.8746], ["Pr", 0.0232, 0.8484, 0.8747], ["O", 0.5204, 0.0236, 0.5874], ["Pr", 0.3799, 0.7901, 0.6899], ["Pr", 0.2146, 0.5615, 0.526], ["O", 0.2501, 0.2983, 0.7445], ["O", 0.1399, 0.0935, 0.4724], ["Pr", 0.908, 0.4236, 0.5121], ["Pr", 0.9759, 0.1025, 0.669], ["Be", 0.1913, 0.7006, 0.932], ["O", 0.225, 0.8252, 0.9233], ["O", 0.1894, 0.8038, 0.4897], ["Be", 0.2738, 0.801, 0.5987], ["O", 0.3364, 0.1897, 0.8755], ["Pr", 0.9029, 0.6505, 0.5893], ["Pr", 0.607, 0.589, 0.6314], ["O", 0.6158, 0.1172, 0.461], ["O", 0.7165, 0.4712, 0.9402], ["Pr", 0.2448, 0.3416, 0.8334], ["Pr", 0.9848, 0.7472, 0.4885], ["Be", 0.388, 0.0028, 0.7317], ["O", 0.9456, 0.78, 0.6398], ["Pr", 0.5897, 0.2599, 0.7444], ["O", 0.2053, 0.6045, 0.9015], ["O", 0.299, 0.5019, 0.7935], ["O", 0.5156, 0.4381, 0.7436], ["Be", 0.042, 0.5671, 0.8339], ["Pr", 0.6345, 0.4918, 0.5304], ["Pr", 0.0877, 0.6856, 0.6799], ["Pr", 0.5639, 0.1416, 0.5285], ["O", 0.5013, 0.6359, 0.6866], ["O", 0.6736, 0.1089, 0.8904], ["Be", 0.5367, 0.8277, 0.5055], ["Pr", 0.7215, 0.2741, 0.9261], ["O", 0.1021, 0.639, 0.7999], ["Pr", 0.15, 0.2341, 0.5275], ["Be", 0.309, 0.6052, 0.8733], ["Pr", 0.7963, 0.0259, 0.8353], ["Be", 0.8343, 0.8703, 0.9311], ["O", 0.1925, 0.8756, 0.8264], ["O", 0.6659, 0.7972, 0.4997], ["O", 0.3528, 0.4773, 0.8763], ["O", 0.8107, 0.4562, 0.5679], ["O", 0.8093, 0.6273, 0.4983], ["Pr", 0.3038, 0.2506, 0.9394], ["Pr", 0.3632, 0.4794, 0.7008], ["Be", 0.1405, 0.218, 0.7499], ["O", 0.3848, 0.4105, 0.4666], ["Pr", 0.3997, 0.3437, 0.5935], ["O", 0.9461, 0.8089, 0.9458], ["Pr", 0.5514, 0.7845, 0.8406], ["O", 0.0958, 0.3953, 0.4877], ["Pr", 0.2743, 0.9635, 0.5134], ["O", 0.5773, 0.3595, 0.8763], ["O", 0.1566, 0.4845, 0.6881], ["Be", 0.4248, 0.682, 0.5599], ["O", 0.9555, 0.5757, 0.7316], ["O", 0.146, 0.1705, 0.9764], ["O", 0.9155, 0.245, 0.9515], ["O", 0.2949, 0.7038, 0.5673], ["O", 0.9532, 0.2449, 0.5466], ["O", 0.3075, 0.4561, 0.9525], ["O", 0.4976, 0.2948, 0.9541], ["O", 0.0172, 0.2865, 0.7601], ["O", 0.4401, 0.8233, 0.9601], ["Pr", 0.8015, 0.808, 0.6836], ["Be", 0.6956, 0.8884, 0.7578], ["Pr", 0.2688, 0.9974, 0.8735], ["O", 0.424, 0.2829, 0.7987], ["O", 0.6666, 0.9154, 0.8015], ["O", 0.0155, 0.8283, 0.7286], ["O", 0.4962, 0.4295, 0.6459], ["O", 0.2932, 0.33, 0.6523], ["O", 0.4913, 0.7878, 0.5456], ["Be", 0.5947, 0.3449, 0.6557], ["O", 0.4224, 0.9904, 0.6857], ["O", 0.8314, 0.8921, 0.8859], ["O", 0.1366, 0.6062, 0.4574], ["Be", 0.0294, 0.2058, 0.7972], ["O", 0.1713, 0.3558, 0.9015], ["O", 0.5852, 0.5703, 0.4665], ["Be", 0.3924, 0.0271, 0.5943], ["O", 0.2192, 0.3967, 0.5668], ["O", 0.5838, 0.3085, 0.5625], ["Pr", 0.9258, 0.021, 0.5384], ["O", 0.9503, 0.2857, 0.6478], ["O", 0.7456, 0.765, 0.7496], ["O", 0.4771, 0.9582, 0.872], ["O", 0.7329, 0.5223, 0.8072], ["Be", 0.2404, 0.4731, 0.9109], ["O", 0.8006, 0.0817, 0.6364], ["O", 0.3179, 0.9018, 0.7484], ["O", 0.1307, 0.0503, 0.5552], ["O", 0.398, 0.1284, 0.7433], ["O", 0.6375, 0.1309, 0.9815], ["Pr", 0.8646, 0.4475, 0.6848], ["O", 0.3271, 0.1401, 0.5993]]}, "definitions": "The barrier for holes is the channel's valence edge less the insulator's, and that for electrons is the insulator's conduction edge less the channel's. By our own rule, the glass's valence edge passes over one filled level for every 20 anions, which in oxides usually puts it 0.2 to 0.7 eV under the highest, and with nitrogen can put it further. Its conduction edge passes over up to as many empty levels that are spread over fewer than ten atoms.", "run_times": ["r²SCAN and HSE06 on the channel's crystal in our DFT code (8 atoms): 279 s on 16 vCPUs (AMD EPYC).", "melt, quench and vibrations of the glass with PET-MAD, 6 runs (101 atoms): 842 to 1,648 s each on 4 vCPUs (AMD EPYC, Intel Xeon).", "r²SCAN relaxation of the glass in our DFT code, 6 runs (101 atoms): 229 to 1,074 s each on 16 vCPUs (AMD EPYC, Intel Xeon).", "levels of the glass in our DFT code, once with HSE06 and twice with dielectric-dependent PBE0, 6 runs (101 atoms): 242 to 368 s each on 16 vCPUs (Intel Xeon).", "melt and quench of the insulator on the channel with PET-MAD, 10 runs (241 atoms): 451 to 1,499 s each on 16 vCPUs (AMD EPYC, Intel Xeon).", "r²SCAN relaxation of the stack in our DFT code, 10 runs (241 atoms): 397 to 1,358 s each on 16 vCPUs (AMD EPYC, Intel Xeon)."]}